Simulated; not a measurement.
{"material": "Cd(0001) on W₂C(111) (ζ-Fe₂N structure)", "family": "metal films on conducting carbides and nitrides", "design": {"metal": "Cd(0001)", "substrate": "W2C(111)"}, "interface": "Cd(0001) on W₂C(111) (ζ-Fe₂N structure)", "metal_structure": "hcp", "model": "A clean film on a clean face, at 0 K. It is strained to a common cell with at least six of its atoms to a layer, and never to a smaller one or a multiple of that, even where the two lattices match, so it usually meets the face at many different sites. The work of adhesion is the work to part them, or twice the metal's surface energy if that is less. The contact angle follows from it by the Young–Dupré equation.", "method": "r²SCAN+rVV10 with PAW at 450 eV, in the DFT code. The learned potential PET-MAD searched for the face's reconstruction and the film's placing, and DFT relaxed the lowest that it found, with the ceramic's lower half held and the film's outer layers rigid. There is no dipole correction. Each material's crystal and surface energy, and an insulator's band edges, were calculated once beforehand, and aren't among this design's timed runs.", "check_against_measurements": {"summary": "The work of adhesion was compared with published wetting, mostly read at second hand (Samsonov 1980, Xiao 1996, Nicholas 1998, Frage 2002, and others). Nearly all is of liquid drops, whose works were divided by 0.78, the median ratio of the liquids' measured tensions to the calculated surface energies. Only six pairs on these crystals were scored, too few for a verdict. Changes between Ag, Cu, Co and Ni on TiN were 0.89 J/m² off, against 1.68 for predicting none. The one change of substrate was 2.7 J/m² off, against a single doubtful angle for Co on ZrN, so the least change is supported only for a change of metal. On TiN and TiC, Ag, Cu, Co and Sn came out 0.5 to 1.2 J/m² too high. Pairs that reacted in the laboratory or were disputed were left out, though some are allowed here, such as Co on TiC. The angle was not scored, and the height is unchecked. Those six are all on the rock salt structure. Two that were found later, Cu on Mo₂C and Ag on Ti₂SnC, were missed by 0.1 and 0.2 J/m². The second was calculated to wet fully, so its value is just twice silver's surface energy. The other structures are unchecked, as are films of Sb, Bi and compounds.", "properties": {"work of adhesion": {"bar": "missed, with an error in a change of 1.30 J/m² where at most 0.45 was allowed, on 4 independent changes where 8 were needed", "least_change_taken_as_resolved": "1.5 J/m²"}}}, "caution": "Some of these results are doubtful; see the notes after them.", "work_of_adhesion_J_per_m2": 0.92, "work_to_part_J_per_m2": 2.2, "work_to_part_before_sides_relax_J_per_m2": 2.85, "work_to_part_by_PET_MAD_J_per_m2": 1.72, "given_back_as_sides_relax_J_per_m2": {"film": 0.42, "ceramic": 0.23}, "contact_angle_degrees": 0, "metal_surface_energy_J_per_m2": 0.46, "ceramic_surface_energy_mean_of_both_faces_J_per_m2": 3.06, "first_layer_above_highest_ceramic_atom_angstrom": 1.72, "first_layer_to_nearest_ceramic_atom": {"Cd–W": {"least_angstrom": 2.76, "mean_angstrom": 2.98, "film_atoms": 13, "film_atoms_near_the_least": 11, "near_means_within_angstrom": 0.35}, "Cd–C": {"least_angstrom": 2.63, "mean_angstrom": 3.24, "film_atoms": 13, "film_atoms_near_the_least": 3, "near_means_within_angstrom": 0.35}}, "in_the_top_angstrom_of_a_cell_of_the_bare_face": "3 W and 3 C", "area_angstrom2": 98.1, "film_principal_strains": [0.0326, -0.0423], "angle_as_laid_between_film_shortest_in_plane_bond_and_face_shortest_repeat_degrees": 10.2, "k_mesh": [4, 2, 1], "crystals": ["W₂C is indexed in Pbcn, with a = 4.710 Å, b = 6.064 Å, c = 5.195 Å, as DFT relaxed it. It started from the Materials Project's entry mp-2034, which PET-MAD relaxed first."], "structure_relaxed_by_PET_MAD": {"cell_angstrom": [[-3.164, 6.997, 0.0], [-10.861, -6.997, 0.0], [0.0, 0.0, 29.739]], "elements": ["W", "W", "W", "W", "C", "C", "C", "C", "W", "W", "W", "W", "C", "C", "C", "C", "W", "W", "W", "W", "W", "W", "W", "W", "W", "W", "W", "W", "C", "C", "C", "C", "W", "W", "W", "W", "C", "C", "C", "C", "W", "W", "W", "W", "W", "W", "W", "W", "W", "W", "W", "W", "C", "C", "C", "C", "W", "W", "W", "W", "C", "C", "C", "C", "W", "W", "W", "W", "W", "W", "W", "W", "Cd", "Cd", "Cd", "Cd", "Cd", "Cd", "Cd", "Cd", "Cd", "Cd", "Cd", "Cd", "Cd", "Cd", "Cd", "Cd", "Cd", "Cd", "Cd", "Cd", "Cd", "Cd", "Cd", "Cd", "Cd", "Cd", "Cd", "Cd", "Cd", "Cd", "Cd", "Cd", "Cd", "Cd", "Cd", "Cd", "Cd", "Cd", "Cd", "Cd", "Cd", "Cd", "Cd", "Cd", "Cd", "Cd", "Cd", "Cd", "Cd", "Cd", "Cd", "Cd"], "positions_angstrom": [[-3.513, -0.291, 5.623], [-10.526, -0.291, 5.623], [-4.371, 4.711, 5.773], [-8.219, -2.286, 5.773], [-4.809, 1.266, 5.622], [-11.822, 1.266, 5.622], [-6.449, 4.571, 5.5], [-10.298, -2.426, 5.5], [-5.278, -2.539, 6.158], [-12.291, -2.539, 6.158], [-6.193, 2.601, 6.373], [-10.042, -4.396, 6.373], [-2.898, 6.001, 6.308], [-6.747, -0.995, 6.308], [-1.279, 2.38, 6.342], [-8.292, 2.38, 6.342], [-3.351, 2.369, 6.717], [-7.2, -4.628, 6.717], [-1.218, 0.372, 6.924], [-8.231, 0.372, 6.924], [-5.336, 0.063, 7.44], [-12.348, 0.063, 7.44], [-3.042, -1.857, 7.73], [-10.055, -1.857, 7.73], [-3.382, 4.931, 8.267], [-7.23, -2.066, 8.267], [-8.165, 3.022, 8.517], [-12.014, -3.974, 8.517], [-3.234, 2.855, 8.732], [-7.082, -4.141, 8.732], [-1.654, -0.592, 8.719], [-8.666, -0.592, 8.719], [-5.315, 2.727, 8.983], [-9.164, -4.27, 8.983], [-3.067, 0.824, 9.302], [-10.08, 0.824, 9.302], [-6.735, 4.201, 9.532], [-10.584, -2.795, 9.532], [-5.153, 0.703, 9.532], [-12.166, 0.703, 9.532], [-7.243, 0.561, 9.784], [-11.09, -6.438, 9.78], [-5.048, -1.362, 10.018], [-12.06, -1.36, 10.032], [-5.235, 5.302, 10.491], [-9.099, -1.682, 10.495], [-3.057, 3.504, 10.749], [-6.913, -3.49, 10.741], [-7.256, 3.148, 11.239], [-11.115, -3.842, 11.236], [-4.977, 1.274, 11.594], [-11.986, 1.288, 11.588], [-7.063, 1.085, 11.877], [-10.911, -5.921, 11.85], [-7.05, 3.858, 13.363], [-10.916, -3.118, 13.346], [-2.173, 0.928, 11.966], [-9.188, 0.945, 11.978], [-3.038, 5.975, 12.251], [-6.898, -1.016, 12.216], [-3.538, 2.387, 12.587], [-7.396, -4.588, 12.597], [-1.946, -1.07, 12.586], [-8.972, -1.046, 12.589], [-4.016, -1.279, 12.484], [-11.046, -1.252, 12.513], [-4.997, 3.858, 12.935], [-8.86, -3.122, 12.915], [-2.128, 3.629, 13.427], [-5.977, -3.325, 13.395], [-7.039, 1.884, 13.791], [-10.861, -5.104, 13.739], [-16.378, 0.495, 14.903], [-14.523, -1.76, 15.337], [-15.474, 2.805, 16.26], [-19.313, -0.248, 14.758], [-17.341, -2.172, 15.72], [-18.6, 2.482, 15.57], [-19.74, -3.705, 16.262], [-17.985, -6.031, 16.554], [-22.743, -4.438, 15.702], [-20.447, -6.269, 14.917], [-21.675, -1.691, 15.261], [-23.249, -7.094, 14.869], [-21.298, -9.01, 15.638], [-17.598, 0.372, 17.748], [-15.541, -1.845, 18.316], [-16.679, 2.98, 18.906], [-20.459, -0.359, 18.945], [-18.42, -2.339, 18.61], [-16.41, -4.569, 18.69], [-21.593, -2.961, 18.445], [-19.512, -5.106, 18.897], [-24.51, -3.483, 18.601], [-22.487, -5.748, 18.496], [-20.401, -7.781, 18.362], [-14.58, 0.782, 18.606], [-23.486, -8.378, 17.799], [-15.83, -0.302, 21.453], [-13.778, -2.455, 21.453], [-14.89, 2.389, 21.453], [-18.824, -0.84, 21.453], [-16.771, -2.993, 21.453], [-17.883, 1.85, 21.453], [-19.765, -3.532, 21.453], [-17.712, -5.684, 21.453], [-22.758, -4.07, 21.453], [-20.705, -6.223, 21.453], [-21.817, -1.379, 21.453], [-23.699, -6.761, 21.453], [-21.646, -8.914, 21.453], [-17.512, 0.236, 24.239], [-15.46, -1.917, 24.239], [-16.572, 2.927, 24.239], [-20.506, -0.302, 24.239], [-18.453, -2.455, 24.239], [-16.401, -4.608, 24.239], [-21.446, -2.993, 24.239], [-19.394, -5.146, 24.239], [-24.44, -3.532, 24.239], [-22.387, -5.684, 24.239], [-20.335, -7.837, 24.239], [-14.519, 0.774, 24.239], [-23.328, -8.375, 24.239]]}, "structure_relaxed_by_DFT": {"cell_angstrom": [[-3.164, 6.997, 0.0], [-10.861, -6.997, 0.0], [0.0, 0.0, 29.739]], "elements": ["W", "W", "W", "W", "C", "C", "C", "C", "W", "W", "W", "W", "C", "C", "C", "C", "W", "W", "W", "W", "W", "W", "W", "W", "W", "W", "W", "W", "C", "C", "C", "C", "W", "W", "W", "W", "C", "C", "C", "C", "W", "W", "W", "W", "W", "W", "W", "W", "W", "W", "W", "W", "C", "C", "C", "C", "W", "W", "W", "W", "C", "C", "C", "C", "W", "W", "W", "W", "W", "W", "W", "W", "Cd", "Cd", "Cd", "Cd", "Cd", "Cd", "Cd", "Cd", "Cd", "Cd", "Cd", "Cd", "Cd", "Cd", "Cd", "Cd", "Cd", "Cd", "Cd", "Cd", "Cd", "Cd", "Cd", "Cd", "Cd", "Cd", "Cd", "Cd", "Cd", "Cd", "Cd", "Cd", "Cd", "Cd", "Cd", "Cd", "Cd", "Cd", "Cd", "Cd", "Cd", "Cd", "Cd", "Cd", "Cd", "Cd", "Cd", "Cd", "Cd", "Cd", "Cd", "Cd"], "positions_angstrom": [[-3.513, -0.291, 5.623], [-10.526, -0.291, 5.623], [-4.371, 4.711, 5.773], [-8.219, -2.286, 5.773], [-4.809, 1.266, 5.622], [-11.822, 1.266, 5.622], [-6.449, 4.571, 5.5], [-10.298, -2.426, 5.5], [-5.278, -2.539, 6.158], [-12.291, -2.539, 6.158], [-6.193, 2.601, 6.373], [-10.042, -4.396, 6.373], [-2.898, 6.001, 6.308], [-6.747, -0.995, 6.308], [-1.279, 2.38, 6.342], [-8.292, 2.38, 6.342], [-3.351, 2.369, 6.717], [-7.2, -4.628, 6.717], [-1.218, 0.372, 6.924], [-8.231, 0.372, 6.924], [-5.336, 0.063, 7.44], [-12.348, 0.063, 7.44], [-3.042, -1.857, 7.73], [-10.055, -1.857, 7.73], [-3.382, 4.931, 8.267], [-7.23, -2.066, 8.267], [-8.165, 3.022, 8.517], [-12.014, -3.974, 8.517], [-3.234, 2.855, 8.732], [-7.082, -4.141, 8.732], [-1.654, -0.592, 8.719], [-8.666, -0.592, 8.719], [-5.315, 2.727, 8.983], [-9.164, -4.27, 8.983], [-3.067, 0.824, 9.302], [-10.08, 0.824, 9.302], [-6.735, 4.201, 9.532], [-10.584, -2.795, 9.532], [-5.153, 0.703, 9.532], [-12.166, 0.703, 9.532], [-7.247, 0.577, 9.772], [-11.094, -6.424, 9.77], [-5.028, -1.359, 10.028], [-12.04, -1.356, 10.047], [-5.213, 5.292, 10.482], [-9.078, -1.692, 10.486], [-3.04, 3.543, 10.744], [-6.893, -3.452, 10.735], [-7.242, 3.162, 11.251], [-11.093, -3.827, 11.248], [-5.001, 1.275, 11.598], [-12.011, 1.295, 11.585], [-7.075, 1.109, 11.86], [-10.925, -5.891, 11.836], [-7.075, 3.87, 13.346], [-10.939, -3.105, 13.332], [-2.184, 0.979, 11.943], [-9.198, 0.988, 11.941], [-3.051, 6.01, 12.256], [-6.909, -0.99, 12.225], [-3.557, 2.428, 12.578], [-7.417, -4.556, 12.593], [-1.978, -1.026, 12.534], [-8.999, -1.011, 12.541], [-4.047, -1.256, 12.473], [-11.077, -1.232, 12.509], [-5.008, 3.89, 12.938], [-8.875, -3.097, 12.919], [-2.154, 3.67, 13.416], [-6.003, -3.294, 13.376], [-7.012, 1.903, 13.773], [-10.862, -5.082, 13.736], [-16.373, 0.495, 14.88], [-14.537, -1.693, 15.299], [-15.447, 2.835, 16.195], [-19.247, -0.185, 14.731], [-17.366, -2.196, 15.737], [-18.568, 2.512, 15.564], [-19.813, -3.667, 16.22], [-17.975, -5.931, 16.503], [-22.798, -4.397, 15.735], [-20.443, -6.226, 14.857], [-21.658, -1.598, 15.187], [-23.213, -7.066, 14.818], [-21.272, -8.958, 15.686], [-17.657, 0.32, 17.81], [-15.577, -1.901, 18.324], [-16.731, 2.954, 18.785], [-20.545, -0.396, 18.812], [-18.475, -2.386, 18.621], [-16.455, -4.618, 18.745], [-21.697, -2.97, 18.366], [-19.59, -5.115, 18.775], [-24.615, -3.523, 18.601], [-22.592, -5.756, 18.509], [-20.535, -7.819, 18.627], [-14.664, 0.73, 18.588], [-23.53, -8.386, 17.69], [-15.855, -0.311, 21.31], [-13.802, -2.464, 21.31], [-14.914, 2.38, 21.31], [-18.848, -0.849, 21.31], [-16.796, -3.002, 21.31], [-17.907, 1.842, 21.31], [-19.789, -3.54, 21.31], [-17.736, -5.693, 21.31], [-22.782, -4.079, 21.31], [-20.73, -6.232, 21.31], [-21.841, -1.388, 21.31], [-23.723, -6.77, 21.31], [-21.671, -8.922, 21.31], [-17.537, 0.227, 24.096], [-15.484, -1.926, 24.096], [-16.596, 2.918, 24.096], [-20.53, -0.311, 24.096], [-18.478, -2.464, 24.096], [-16.425, -4.617, 24.096], [-21.471, -3.002, 24.096], [-19.418, -5.155, 24.096], [-24.464, -3.54, 24.096], [-22.412, -5.693, 24.096], [-20.359, -7.846, 24.096], [-14.543, 0.765, 24.096], [-23.352, -8.384, 24.096]]}, "work_of_adhesion_is_capped": "The calculated work to part is larger than the metal's own work of cohesion, so the work of adhesion is the latter. The work to part is the interface's, and a margin of under about 0.1 J/m² doesn't settle which would break first.", "notes_on_the_results": {"warnings": ["The first layer's atoms have moved sideways against one another by 0.6 Å in rms, so that layer has turned or rearranged under the rest of the film, and the results are for that structure. In PET-MAD this placing takes 1.72 J/m² to part, against a median of 1.69 for all 16.", "The ceramic's top, from which the height is taken, is at its highest W, and 0.21 Å above the bare face's. Of the atoms in its outer 1 Å, 4 of 6 W have risen by 0.12 to 0.21 Å and 4 of 6 C have sunk by 0.10 to 0.21 Å. The rest have kept their heights within 0.1 Å."]}, "run_times": ["search of a film's placings with PET-MAD (124 atoms): 130 s on 16 vCPUs (AMD EPYC).", "r²SCAN+rVV10 relaxation of a slab, 5 runs (52 to 124 atoms): 99 to 700 s each on 16 vCPUs (AMD EPYC, Intel Xeon)."]}